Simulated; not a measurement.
{"step": "Ir(CH2CHCH2)2* + O* → Ir(CH2CHCH2)(CH2CHCH)* + OH*", "face": "Ir(111)", "about": "Part of a network of reactions for the thermal atomic layer deposition of Ir on itself. The slab was cut from the crystal at rev-vdW-DF2's lattice (a = 3.859 Å), and is 11.1 Å thick, with its lowest 67% of atoms held. In rev-vdW-DF2's tests of this slab with Cl, CO and an adatom, a finer k-mesh than the energies' moved an energy of adsorption by up to 0.02 eV (1.0%), a wider cell (where the site was the same) by 0.05 eV (2.3%), and more held layers by 0.06 eV (2.9%), where the percentages are of those energies' mean size.", "method": "Plane-wave PAW DFT in our DFT code. rev-vdW-DF2 made the structures and vibrations, from starts that learned potentials proposed, and r²SCAN+rVV10, optB88-vdW and RPBE are single points on those structures. optB88-vdW is close kin to rev-vdW-DF2, so their agreement shows little, and RPBE has no dispersion, so it binds large fragments too weakly. A star marks what is adsorbed. Each fragment is alone in its cell on a clean face, where a film that grows is crowded and rough. Energies are electronic, with no zero-point energy unless they say so. The slab is Ir96, with its lowest 64 atoms held, in a cell of 1.03 nm² by 30 Å, with a dipole correction. Its k-mesh is 2×2 shifted for structures and 3×3 shifted for energies, which are extrapolated from a Gaussian smearing of 0.2 eV. Each energy had a search for lower electronic states. rev-vdW-DF2's also tested for a magnet, and the other methods have spin only where it found one. Wavenumbers are with the slab held still, so by the reduced mass the stretch of a bond to one of its atoms is too low, by up to about half where that atom is much the lighter. Reactants and products are each at their lowest found, and apart, from runs that aren't among those timed here. Atoms count as bonded within 1.22 times the sum of their covalent radii plus 0.1 Å, and hollows of different stacking aren't told apart.", "search": "The learned potential PET-MAD began 18 scans and 40 guesses with the bonds half made, and refined the lowest, which it also tried at 24 other places. Another learned potential climbed from 32 copies of the lowest tops. A second search began from a low pose of Ir(CH2CHCH2)2* that DFT had relaxed. DFT tried 5 of the lowest paths, and a lower one may exist. Moves between sites and conformers are taken to be faster than the step. One calculator jumped between all these structures, which is the likely cause of any warning on its trajectory's energy.", "known_errors": ["Against 15 barriers of small molecules on Ru, Rh, Ir and NiAl, derived from measurements (three are those of functionals that match molecular beams, one of them RPBE), the mean absolute error was 0.41 eV (46% of the mean size) in rev-vdW-DF2, 0.50 (55%) in r²SCAN+rVV10, 0.35 (39%) in optB88-vdW and 0.16 (18%) in RPBE. On average rev-vdW-DF2 put the 7 from the gas 0.56 eV (77%) too low, the 5 splittings on the surface 0.29 eV (31%) too low and the 3 recombinations 0.28 eV (22%) too high. In rev-vdW-DF2, 29 differences between them of over 0.2 eV (0.87 on average) were 58% off, and 86% had the right sign. So rev-vdW-DF2 missed our pass mark (0.2 eV and 25%, with differences under 50% off and 85% right in sign). RPBE met it. Trends between faces are barely tested. No measured case had a halogen, a precursor or a large ligand, or was on Mo or a silicide.", "In all 26 whole reactions that were checked against tabulated enthalpies (of metal halides, carbonyls and RuO₄), all four methods put the way from the gaseous precursor to the film too far uphill, by a mean 1.6 to 1.9 eV a molecule (47% to 57% of the mean size). Their spread doesn't show this error, and how it's shared among the steps is unknown.", "A random 162 steps were searched again on PET-MAD alone, about three times as hard and from another seed. In rev-vdW-DF2 its top was over 0.1 eV lower (about 14% of a typical barrier) in 24, and that much higher in 11. Only 10 of the lower ones were converged saddles that lead to the products, and those were at most 0.5 eV lower.", "As a test of the program alone, VASP made r²SCAN+rVV10 single points on the same structures for 1099 steps of smaller fragments without spin. Its barriers differed from our DFT code's by a mean 0.004 eV (0.6% of their mean size), and by at most 0.03."], "outcome": "The top is a saddle that was converged on DFT's forces, with a negative curvature along its mode. DFT relaxations from its two sides gave the structures before and after it. Those could stop at 0.05 eV/Å, so either may be a shelf and no true minimum.", "top_above_the_reactants_eV": {"rev-vdW-DF2": 1.13, "r²SCAN+rVV10": 1.22, "optB88-vdW": 1.18, "RPBE": 1.2, "range": "0.09 eV, 8% of their mean size (0.09 eV without RPBE)"}, "reaction_energy_eV": {"rev-vdW-DF2": -0.08, "r²SCAN+rVV10": -0.18, "optB88-vdW": -0.04, "RPBE": -0.05, "range": "0.14 eV, of values near zero (0.14 eV without RPBE)", "signs": "agree"}, "rates": {"about": "By transition-state theory, at kT/h over the highest in free energy of the top and the two sides, with no tunnelling, diffusion or count of equivalent paths. Where two fragments meet, a constant is per site, and is to be multiplied by both coverages. The adsorbate's atoms vibrate harmonically on a rigid slab, with imaginary modes and those under 50 cm⁻¹ raised to that, which understates the entropy of what is loosely bound.", "°C": [200, 300, 400], "forward": {"rev-vdW-DF2_zero_point_change_to_the_top_eV": -0.15, "rev-vdW-DF2_prefactor_over_the_top_at_300_°C_per_s": "4.2e+12", "log10_rate_constant_per_s": {"rev-vdW-DF2": [2.2, 4.0, 5.3], "r²SCAN+rVV10": [1.1, 3.2, 4.6], "optB88-vdW": [1.6, 3.5, 4.9], "RPBE": [1.4, 3.4, 4.8], "range": [1.1, 0.8, 0.7], "range_without_RPBE": [1.1, 0.8, 0.7]}}, "backward": {"rev-vdW-DF2_zero_point_change_to_the_top_eV": -0.14, "rev-vdW-DF2_prefactor_over_the_top_at_300_°C_per_s": "3.6e+12", "log10_rate_constant_per_s": {"rev-vdW-DF2": [1.2, 3.2, 4.6], "r²SCAN+rVV10": [-0.8, 1.5, 3.2], "optB88-vdW": [1.1, 3.1, 4.5], "RPBE": [0.8, 2.8, 4.3], "range": [2.0, 1.7, 1.4], "range_without_RPBE": [2.0, 1.7, 1.4]}}}, "in_rev-vdW-DF2": {"apart": {"Ir(CH2CHCH2)2*": "Ir to 3 Ir; C to 1 Ir (×3)", "O*": "O to 3 Ir", "Ir(CH2CHCH2)(CH2CHCH)*": "Ir to 3 Ir; C to 1 Ir (×4)", "OH*": "O to 2 Ir"}, "along_the_path": {"before": {"eV_against_the_top_on_the_structures_mesh": -1.1, "parting_C15–H17_Å": 1.1, "forming_H17–O18_Å": 2.35, "bonded": "Ir to 3 Ir; C to 1 Ir (×3); O to 3 Ir"}, "top": {"eV_against_the_top_on_the_structures_mesh": 0.0, "parting_C15–H17_Å": 1.33, "forming_H17–O18_Å": 1.29, "bonded": "Ir to 3 Ir; C to 1 Ir (×3); O to 2 Ir"}, "after": {"eV_against_the_top_on_the_structures_mesh": -0.73, "parting_C15–H17_Å": 2.21, "forming_H17–O18_Å": 0.98, "bonded": "Ir to 3 Ir; C to 1 Ir (×3); O to 2 Ir"}}, "at_the_top": {"bonds_to_the_slab_Å": {"Ir1–Ir(s)": [2.51, 2.56, 2.77], "C5–Ir(s)": [2.19], "C7–Ir(s)": [2.13], "C15–Ir(s)": [2.11], "O18–Ir(s)": [2.07, 2.08]}, "own_bonds_Å": {"Ir1–C2": 2.08, "C2–C5": 1.49, "C5–C7": 1.5, "Ir1–C10": 2.15, "Ir1–C13": 2.17, "C10–C13": 1.43, "C13–C15": 1.45, "C15–H17": 1.33}, "bader_charge_e": -0.67, "bader_charges_e": {"Ir1": 0.3, "C2": -0.11, "C5": -0.07, "C7": -0.11, "C10": -0.13, "C13": -0.08, "C15": -0.28, "O18": -0.82}, "work_function_eV": {"clean": 5.75, "with_it": 4.58}, "d_band_centre_of_the_bonded_atoms_when_clean_eV": -2.13, "largest_move_of_a_slab_atom_Å": 0.23, "wavenumbers_cm-1": "1392i 70 77 100 135 141 147 196 226 247 281 327 347 395 419 469 506 508 512 583 592 660 703 755 804 907 912 934 942 953 1006 1024 1070 1076 1099 1140 1163 1175 1194 1293 1298 1368 1372 1389 1436 2894 2901 2933 2945 2977 2997 3008 3028 3094", "structure_Å": "Ir1 0.00 0.00 2.06; C2 -1.43 -1.04 3.16; H3 -0.85 -1.88 3.59; H4 -1.81 -0.39 3.96; C5 -2.51 -1.50 2.24; H6 -3.42 -0.88 2.35; C7 -2.86 -2.96 2.16; H8 -2.06 -3.61 2.54; H9 -3.82 -3.20 2.65; C10 0.76 0.61 3.98; H11 1.41 -0.18 4.36; H12 -0.01 0.96 4.68; C13 1.25 1.51 2.99; H14 0.81 2.51 2.88; C15 2.38 1.15 2.16; H16 2.89 0.24 2.51; H17 3.39 2.02 2.05; O18 4.45 2.62 1.63; Ir(s) -1.81 -1.00 0.23; Ir(s) 0.96 -1.09 0.02; Ir(s) -0.51 1.43 0.01; Ir(s) -3.16 -3.36 0.09; Ir(s) 2.23 1.32 0.06; Ir(s) 5.00 1.37 0.06; Ir(s) 3.65 3.70 0.05"}}, "run_times": ["a search for a fragment's poses with the learned potential PET-MAD (113 atoms): 916 s on 16 vCPUs (AMD EPYC).", "a search for a step's saddles with the learned potential PET-MAD, 2 runs (114 atoms): 3,182 to 3,991 s each on 16 vCPUs (AMD EPYC, Intel Xeon).", "rev-vdW-DF2 search for a saddle and its ends in our DFT code, with the learned potential PET-MAD choosing the steps, 2 runs (114 atoms): 1,382 to 2,353 s each on 16 vCPUs (AMD EPYC).", "rev-vdW-DF2 relaxation of a slab in our DFT code (96 atoms): 58 s on 16 vCPUs (AMD EPYC).", "rev-vdW-DF2 single point on a slab in our DFT code, with a search for lower electronic states, 3 runs (96 to 114 atoms): 37 to 2,483 s each on 16 vCPUs (AMD EPYC, Intel Xeon).", "r²SCAN+rVV10 single point on a slab in our DFT code, with a search for lower electronic states, 2 runs (96 to 114 atoms): 276 to 598 s each on 16 vCPUs (AMD EPYC, Intel Xeon).", "optB88-vdW single point on a slab in our DFT code, with a search for lower electronic states, 2 runs (96 to 114 atoms): 70 to 112 s each on 16 vCPUs (AMD EPYC, Intel Xeon).", "RPBE single point on a slab in our DFT code, with a search for lower electronic states, 2 runs (96 to 114 atoms): 52 to 90 s each on 16 vCPUs (AMD EPYC, Intel Xeon).", "searches for saddles and their ends with a learned potential, and not DFT (114 atoms): 9 s on one shared H100.", "rev-vdW-DF2 force constants of an adsorbate by finite differences in our DFT code, 3 runs (114 atoms): 1,301 to 3,682 s each on 16 vCPUs (AMD EPYC, Intel Xeon)."]}